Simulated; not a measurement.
{"title": "H₂O breaking the Si–O back bond of (*O)₂Si(OH)₂, with NH₃ as the proton's relay, on α-cristobalite SiO₂(101) with 4.9 single silanols per nm² (after 1 H₂O)", "sort": "cleavage of a back bond", "process": "chemical etching, by neutral molecules or atoms in a vacuum, with no ions, light or solvent", "equation": "(*O)₂Si(OH)₂ + H₂O(g) + NH₃(g) → (*O)Si(OH)₃ + *OH + NH₃(g)", "notation": "A star marks an atom that is bound to the rest of the solid, a dot a dangling bond, and (g) one molecule or atom in the gas.", "surface": "α-cristobalite SiO₂(101) with 4.9 single silanols per nm². The surface had already been through (*O)₃Si(OH) + H₂O(g) → (*O)₂Si(OH)₂ + *OH. Each earlier step gave the lowest such product that a search found, whatever its barrier.", "molecules": ["H₂O, water", "NH₃, ammonia"], "series": [{"series": "A molecule breaks one of a surface atom's bonds (the etchant: H₂O; the surface: α-cristobalite SiO₂(101) with 4.9 single silanols per nm²; the site: 1; the bond: to *O (a back bond); the atom's end groups: (OH)₂; the atom's bonds to the solid: 2; the earlier steps: 1 × H₂O)", "what_changes": "the proton's relay", "here": "NH₃"}, {"series": "A molecule breaks one of a surface atom's bonds (the etchant: H₂O; the proton's relay: NH₃; the atom's end groups: (OH)₂; the atom's bonds to the solid: 2; the earlier steps: 1 × H₂O; the kind of bond: one to the solid)", "what_changes": "the surface and its site, and where an atom has unlike bonds the one that breaks", "here": "α-cristobalite SiO₂(101) with 4.9 single silanols per nm²; site 1; (*O)₂Si(OH)₂; bond to *O (a back bond)"}, {"series": "A molecule breaks one of a surface atom's bonds (the etchant: H₂O; the proton's relay: NH₃; the surface: α-cristobalite SiO₂(101) with 4.9 single silanols per nm²; the site: 1; the atom's end groups at first: (OH); the kind of bond: one to the solid; the earlier steps' gas: H₂O)", "what_changes": "the number of earlier steps on that atom", "here": "1, (*O)₂Si(OH)₂, bond to *O (a back bond)"}], "method": {"slab": "The slab was cut from the bulk crystal, with two sheets of tetrahedra. Its lowest layers are held at the bulk's places, and their cut bonds are capped with H. Its top was annealed with the learned potential PET-MAD-S 1.6, and r²SCAN+rVV10 then chose among several forms. For this record DFT relaxed all but the 40 held atoms of the slab's 115 (Si₃₂H₁₈O₆₅), in a periodic cell of 12.86 by 12.86 Å at 99° (1.63 nm²) that is 25 Å high. The cell's sides and the held atoms' places were set beforehand, with our DFT code, another plane-wave PAW code.", "dft": "Plane-wave PAW DFT in VASP 6.6.1, with a cutoff of 500 eV, the Γ point alone, Gaussian smearing of 0.01 eV and a dipole correction. Each gas is one molecule in a box, at the same cutoff. The PAW datasets are VASP's H_GW, N_GW_new, O_GW_new and Si, whose projectors are applied in real space on slabs. Structures were converged on r²SCAN+rVV10's own forces, to 0.03 eV/Å unless a doubt says otherwise, by our optimiser, in which a learned potential only chooses the next point. Each energy is then a single point from a fresh start, with its total moment held at a whole number. Where a closed shell on a slab had orbitals that polarise easily, or a narrow gap, a start with opposed moments was tried too, and a triplet if that won, if the gap was narrow or, in r²SCAN+rVV10, if one atom had filled and empty levels close together. A molecule with a small gap was tried at other total moments. Other methods began from r²SCAN+rVV10's moments, and on a slab kept an open shell's total. The lowest state is given, and that search can miss a lower one. The values in HSE06-D3(BJ), rev-vdW-DF2 and RPBE are such single points on r²SCAN+rVV10's structures, and not those methods' own minima or saddles. RPBE has no dispersion term, so can put a state that dispersion binds, as it does a large adsorbed molecule, far too high. Short launches in RPBE start each run, seed its spins, and print the charges of r²SCAN+rVV10's orbitals, which they then hold still. Their energies and forces, of which VASP can warn, aren't used. HSE06's exact exchange is on VASP's coarser grid (PRECFOCK = Fast), which by an estimate puts about 1% of such cases off by 0.02 to 0.05 eV, or over 10% of a small value.", "search": "Paths were searched with the potential PET-MAD (PET-MAD-S 1.6, learned from r²SCAN without spin), with D3(BJ) added. From 2 choices of reacting atoms it relaxed 164 poses with the bonds half made, tried to climb from 24 of them to saddles, and drove the bonds from 16 other starts, and found 13 paths, repeats included. 5 of the lowest paths were then tried in DFT. The record gives one that runs downhill from the gas if there is one, and otherwise the lowest, preferring those without side reactions. Each saddle has a negative curvature in DFT, and was followed down on both sides. A lower path, or another reaction altogether, may exist. Any barrier between the gas and the path's start wasn't searched for in DFT. Beside those counts, a second search from 29 new starts, with another learned potential, offered DFT two further paths. The lowest product was also sought by a second search, from new starts. Adsorbed forms were then sought again, by 234 relaxations on PET-MAD, this time also keeping those in which a proton passes to a base. DFT relaxed none of the new forms.", "clusters": "A value “on a cluster” is the slab's in HSE06-D3(BJ), plus the named method's less HSE06-D3(BJ)'s on H11NO5Si2, which is cut from each structure around the reacting atoms, with H on its 4 cut bonds. A gas is its own cluster. Those runs are PySCF's, all-electron and scalar-relativistic (X2C), with density fitting and no counterpoise correction. The functionals are in x2c-TZVPPall with added diffuse functions, and the VV10 and rVV10 terms are evaluated on densities that were converged without them. CCSD(T) is on restricted Hartree–Fock orbitals in x2c-TZVPPall, with a frozen core, and without the empty natural orbitals that MP2 and HSE06 hardly fill. MP2 adds those orbitals and the step to x2c-QZVPPall with diffuse functions, without extrapolating. Whatever the cluster leaves out, such as most of a molecule's binding by dispersion, stays the hybrid's. As a test of the cut, the change from r²SCAN+rVV10 to HSE06-D3(BJ) in the reaction energy differs by 0.01 eV between cluster and slab, or 4% of that value. In six steps of deposition, ωB97M-V's values on a cluster lay a mean 0.07 eV (6%) from its values on the whole slab in our DFT code, mostly binding more, and 0.19 eV (25%) for one adsorption.", "zero_point_terms": "They are harmonic, from the vibrations of 15 atoms at and around the reacting bonds, with all the others held. DFT's are from central differences of 0.03 Å, which soften the turning of an X–H, so that a free H₂'s or HF's reads up to about 200i cm⁻¹. "}, "known_errors": ["Where 17 saddles from the same search were set against experiments, mostly for small molecules on silicon and metals, r²SCAN+rVV10's energy from the gas was off by 0.38 eV on average (70% of their mean size), and too low in 16. Against seven measured activation energies of eliminations from silanes, halodisilanes and germanes in the gas, r²SCAN+rVV10 with zero-point terms was off by 0.18 eV on average (8%), and missed our mark on the changes between like reactions (0.28 eV off, or about 100% of their mean size). On those molecules ωB97M-V (7%) and CCSD(T) (5%) met our marks. The highest step of one atom's removal didn't predict the measured activation energies of eight whole etches of Si and SiO₂, and missed our mark. Three of those, all by halogens or their atoms, had a stage for which no path to a stable product was found, and the other five were off by 0.8 eV on average (about 80%). These checks, and any counts of repeated searches, are from calculations in our DFT code, another code. The quickest 26 of 28 steps that were searched afresh in both codes had the same sort of outcome, though in one a search found only a part of the path. Their r²SCAN+rVV10 barriers and other energies differed by a mean 0.018 eV (under 2%), and by at most 0.05 eV but for two reaction energies (0.13 and 0.28 eV), whose searches probably found different products. The other 2 weren't compared.", "In a random 44 steps with a whole barrier, a harder search from another seed moved that by a mean 0.04 eV (3%), and lowered no highest saddle by over 0.05 eV, but in two it found only a barrier 0.3 or 0.5 eV (5 or 48%) higher. Of eight with a partial or stray path, it lowered one by 1.05 eV (75% of those barriers' mean). Of 11 with no barrier, it gave a saddle in one. ", "Energies are electronic ones, extrapolated to no smearing, with no zero-point, thermal or entropy terms and no spin–orbit coupling. They hold for this slab and coverage, and the slab's size wasn't varied for this case.", "A lower adsorbed form may still lie nearby. ", "A surface that earlier steps prepared may not be in its lowest form. "], "doubts": ["Some of these results are doubtful; see the notes after them."], "reacting_bonds": {"mechanism_searched": "The reacting Si atom gains OH, and the O atom from which it parts gains H. The proton goes by way of NH₃, which takes it and gives up one of its own.", "site_and_mechanism": "by a relay", "bonds_to_form": ["Si81–O116", "N119–H117", "O85–H120"], "bonds_to_break": ["O116–H117", "N119–H120", "Si81–O85"]}, "outcome": "One saddle was found on the path. The step's largest rise is from the adsorbed complex to the products apart.", "values": [{"quantity": "barrier, for a later part of the step", "definition": "The energy of the saddle less that of the adsorbed complex. The path itself starts 0.85 eV above the latter, and no barrier between those two was calculated.", "eV": {"r²SCAN+rVV10": 0.89, "CCSD(T) on a cluster": 1.1, "HSE06-D3(BJ)": 1.02, "rev-vdW-DF2": 0.88, "RPBE": 1.17, "ωB97M-V on a cluster": 1.01}, "agreement": "The slab's 3 methods with dispersion span 0.14 eV, or 16% of r²SCAN+rVV10's value.", "zero_point_term_to_add_eV": {"r²SCAN+rVV10": 0.0}}, {"quantity": "saddle's energy from the gas, for a later part of the step", "definition": "The energy of the saddle less that of the reactants apart. It's negative where the saddle lies below the gas's level.", "eV": {"r²SCAN+rVV10": -0.49, "CCSD(T) on a cluster": -0.17, "HSE06-D3(BJ)": -0.31, "rev-vdW-DF2": -0.43, "RPBE": 0.48, "ωB97M-V on a cluster": -0.28}, "agreement": "The slab's 3 methods with dispersion agree on the sign, and span 0.18 eV, or 37% of r²SCAN+rVV10's value. RPBE, without dispersion, has the opposite sign to r²SCAN+rVV10.", "zero_point_term_to_add_eV": {"r²SCAN+rVV10": 0.21}}, {"quantity": "reverse barrier, for a part of the step", "definition": "The energy of the saddle less that of the path's end.", "eV": {"r²SCAN+rVV10": 0.42, "CCSD(T) on a cluster": 0.55, "HSE06-D3(BJ)": 0.5, "rev-vdW-DF2": 0.41, "RPBE": 0.58, "ωB97M-V on a cluster": 0.5}, "agreement": "The slab's 3 methods with dispersion span 0.09 eV, or 21% of r²SCAN+rVV10's value.", "zero_point_term_to_add_eV": {"r²SCAN+rVV10": 0.01}}, {"quantity": "largest rise", "definition": "Each method's own largest rise from one state to a later one, between the reactants and the products, among the states that it calculated. In r²SCAN+rVV10 it's from the adsorbed complex to the products apart. In r²SCAN+rVV10 its surface after the step lies 0.23 eV above the lowest product found, so a better way to the gas may need up to that much less.", "eV": {"r²SCAN+rVV10": 1.24, "CCSD(T) on a cluster": 1.22, "HSE06-D3(BJ)": 1.26, "rev-vdW-DF2": 1.24, "RPBE": 1.17, "ωB97M-V on a cluster": 1.19}, "agreement": "The slab's 3 methods with dispersion span 0.02 eV, or 2% of r²SCAN+rVV10's value.", "zero_point_term_to_add_eV": {"r²SCAN+rVV10": -0.1}}, {"quantity": "adsorption energy", "definition": "The energy of the adsorbed complex less that of the reactants apart. It's negative where the gas binds, before it reacts. Only places near the reacting sites were searched.", "eV": {"r²SCAN+rVV10": -1.38, "CCSD(T) on a cluster": -1.27, "HSE06-D3(BJ)": -1.33, "rev-vdW-DF2": -1.31, "RPBE": -0.69, "ωB97M-V on a cluster": -1.29}, "agreement": "The slab's 3 methods with dispersion agree on the sign, and span 0.07 eV, or 5% of r²SCAN+rVV10's value. RPBE, without dispersion, has the same sign as r²SCAN+rVV10.", "zero_point_term_to_add_eV": {"r²SCAN+rVV10": 0.22}}, {"quantity": "reaction energy", "definition": "The energy of the products apart less that of the reactants apart. It's negative where the step releases energy. The surface after was relaxed from this path's end, and may not be in its lowest form.", "eV": {"r²SCAN+rVV10": -0.14, "CCSD(T) on a cluster": -0.05, "HSE06-D3(BJ)": -0.07, "rev-vdW-DF2": -0.08, "RPBE": 0.28, "ωB97M-V on a cluster": -0.1}, "agreement": "The slab's 3 methods with dispersion agree on the sign, and span 0.07 eV, or 50% of r²SCAN+rVV10's value. RPBE, without dispersion, has the opposite sign to r²SCAN+rVV10.", "zero_point_term_to_add_eV": {"r²SCAN+rVV10": 0.12}}, {"quantity": "reaction energy to the lowest product found", "definition": "The same equation's energy, to the lowest product of a separate search over sites and conformers, which a learned potential proposed and DFT relaxed. No path to that product was calculated. This case's series take this value. Its route or site: by a relay. In it Si81 is bonded to O113, O78, O105 and O116; O85 is bonded to H120 and Si61; O116 is bonded to H118 and Si81; H120 is bonded to O85.", "eV": {"r²SCAN+rVV10": -0.38, "HSE06-D3(BJ)": -0.29, "rev-vdW-DF2": -0.31, "RPBE": 0.15}, "agreement": "The slab's 3 methods with dispersion agree on the sign, and span 0.09 eV, or 24% of r²SCAN+rVV10's value. RPBE, without dispersion, has the opposite sign to r²SCAN+rVV10."}, {"quantity": "reaction energy before anything leaves", "definition": "The energy of the path's end less that of the reactants apart.", "eV": {"r²SCAN+rVV10": -0.91, "CCSD(T) on a cluster": -0.72, "HSE06-D3(BJ)": -0.81, "rev-vdW-DF2": -0.84, "RPBE": -0.11, "ωB97M-V on a cluster": -0.78}, "agreement": "The slab's 3 methods with dispersion agree on the sign, and span 0.10 eV, or 11% of r²SCAN+rVV10's value. RPBE, without dispersion, has the same sign as r²SCAN+rVV10.", "zero_point_term_to_add_eV": {"r²SCAN+rVV10": 0.2}}, {"quantity": "desorption energy of what leaves", "definition": "The energy of the products apart less that of the path's end. It includes the surface's relaxation afterwards, and no barrier to it was searched for. In r²SCAN+rVV10 its surface after the step lies 0.23 eV above the lowest product found, so a better way to the gas may need up to that much less.", "eV": {"r²SCAN+rVV10": 0.77, "CCSD(T) on a cluster": 0.66, "HSE06-D3(BJ)": 0.74, "rev-vdW-DF2": 0.76, "RPBE": 0.39, "ωB97M-V on a cluster": 0.68}, "agreement": "The slab's 3 methods with dispersion agree on the sign, and span 0.03 eV, or 4% of r²SCAN+rVV10's value. RPBE, without dispersion, has the same sign as r²SCAN+rVV10.", "zero_point_term_to_add_eV": {"r²SCAN+rVV10": -0.08}}], "notes": ["No rate is given, since the barrier or the vibrations that were calculated don't support one."], "states": {"about": "All of these are r²SCAN+rVV10's, unless a key names another method. An atom's number is its place in the cell, and a bonded neighbour is any atom within about 1.3 times the sum of the covalent radii, which at a saddle can be a mere contact. Energies count from the surface before the step, with any arriving gas far away. An imaginary wavenumber is from DFT's curvature along a direction that the optimiser's model gave, so its size is roughly a lower limit. Stiff vibrations are the harmonic ones above 1300 cm⁻¹, of the atoms around the reacting bonds alone. A slab's gap and edges are those of the whole thin slab at its k-points, surface states and underside included, so they aren't the material's own. Where a molecule has no bound empty level, its LUMO is a state of its box. The dipole is the whole cell's, and is positive where its positive end is on top. Bader's charges are from VASP's smooth valence density, in basins that critic2 found, and in tests lay up to 0.23 e from those of our DFT code (about 6% of Si's, and 10% of H's). ", "in_order": [{"state": "the surface before the step", "is": "a minimum", "lengths_Å": {"Si81–O85": 1.62}, "stiff_vibrations_per_cm": [3798, 3821], "bonded_neighbours_Å": {"Si81": "O105 1.61, O78 1.62, O85 1.62, O113 1.63", "O85": "Si61 1.61, Si81 1.62"}, "bader_charges_e": {"Si81": 3.24, "O85": -1.63}, "gap_eV": {"r²SCAN+rVV10": 6.59, "HSE06-D3(BJ)": 7.73}, "band_edges_from_the_vacuum_eV": {"r²SCAN+rVV10": {"highest_filled": -8.41, "lowest_empty": -1.82}, "HSE06-D3(BJ)": {"highest_filled": -9.36, "lowest_empty": -1.63}}, "dipole_e_Å": -0.34, "angles_deg": {"Si81–O85–Si61": 157}}, {"state": "the first arriving gas", "is": "a molecule of H₂O", "lengths_Å": {"O116–H117": 0.96}, "stiff_vibrations_per_cm": [1629, 3778, 3882], "bonded_neighbours_Å": {"O116": "H117 0.96, H118 0.96", "H117": "O116 0.96"}, "bader_charges_e": {"O116": -1.25, "H117": 0.62}, "homo_lumo_gap_eV": {"r²SCAN+rVV10": 7.19, "HSE06-D3(BJ)": 7.95}}, {"state": "the second arriving gas", "is": "a molecule of NH₃", "lengths_Å": {"N119–H120": 1.01}, "stiff_vibrations_per_cm": [1663, 1665, 3449, 3570, 3574], "bonded_neighbours_Å": {"N119": "H121 1.01, H120 1.01, H122 1.01", "H120": "N119 1.01"}, "bader_charges_e": {"N119": -1.23, "H120": 0.41}, "homo_lumo_gap_eV": {"r²SCAN+rVV10": 6.21, "HSE06-D3(BJ)": 6.75}}, {"state": "the adsorbed complex", "is": "a minimum off the path, the lowest that was found with the gas whole, which may lie at another site", "energy_eV": -1.38, "lengths_Å": {"N119–H117": 5.58, "O116–H117": 0.97, "N119–H120": 1.02, "N119–H103": 1.63, "O116–H115": 1.62}, "bonded_neighbours_Å": {"H103": "O99 1.03", "H115": "O113 1.00", "O116": "H117 0.97, H118 0.98", "H117": "O116 0.97", "N119": "H122 1.01, H120 1.02, H121 1.02", "H120": "N119 1.02"}, "bader_charges_e": {"H103": 0.66, "H115": 0.7, "O116": -1.33, "H117": 0.66, "N119": -1.31, "H120": 0.48, "sum over the atoms from the gas": 0.1}, "gap_eV": {"r²SCAN+rVV10": 6.21, "HSE06-D3(BJ)": 7.14}, "dipole_e_Å": 0.07}, {"state": "the path's start", "is": "a minimum", "energy_eV": -0.53, "lengths_Å": {"Si81–O116": 1.69, "N119–H117": 1.02, "O85–H120": 1.55, "O116–H117": 3.61, "N119–H120": 1.09, "Si81–O85": 1.89}}, {"state": "the saddle", "is": "a saddle", "energy_eV": -0.49, "lengths_Å": {"Si81–O116": 1.67, "N119–H117": 1.02, "O85–H120": 1.39, "O116–H117": 3.48, "N119–H120": 1.15, "Si81–O85": 2.19}, "angles_deg": {"H117–O116–Si81": 74, "O85–Si81–O116": 79, "O116–H117–N119": 82, "H120–N119–H117": 107, "N119–H120–O85": 178, "Si81–O85–H120": 99}, "bonded_neighbours_Å": {"Si81": "O113 1.64, O78 1.65, O116 1.67, O105 1.69, O85 2.19", "O85": "Si61 1.60, Si81 2.19", "O116": "H118 0.96, Si81 1.67", "H117": "N119 1.02", "N119": "H117 1.02, H121 1.02, H122 1.02, H120 1.15", "H120": "N119 1.15"}, "bader_charges_e": {"Si81": 3.23, "O85": -1.52, "O116": -1.43, "H117": 0.51, "N119": -1.29, "H120": 0.59}, "gap_eV": {"r²SCAN+rVV10": 5.84, "HSE06-D3(BJ)": 6.78}, "dipole_e_Å": 0.41}, {"state": "the path's end", "is": "a minimum", "energy_eV": -0.91, "lengths_Å": {"Si81–O116": 1.64, "N119–H117": 1.02, "O85–H120": 1.04, "O116–H117": 3.37, "N119–H120": 1.58, "Si81–O85": 2.9}, "bonded_neighbours_Å": {"Si81": "O113 1.62, O78 1.63, O105 1.64, O116 1.64", "O85": "H120 1.04, Si61 1.60", "O116": "H118 0.96, Si81 1.64", "H117": "N119 1.02", "N119": "H121 1.01, H122 1.01, H117 1.02", "H120": "O85 1.04"}, "bader_charges_e": {"Si81": 3.22, "O85": -1.5, "O116": -1.45, "H117": 0.49, "N119": -1.29, "H120": 0.66}, "gap_eV": {"r²SCAN+rVV10": 6.04, "HSE06-D3(BJ)": 6.87}, "dipole_e_Å": 0.4}, {"state": "the surface after the step", "is": "a minimum", "lengths_Å": {"Si81–O116": 1.64, "O85–H120": 0.96, "Si81–O85": 2.86}, "stiff_vibrations_per_cm": [3360, 3654, 3809, 3831], "bonded_neighbours_Å": {"Si81": "O113 1.62, O78 1.63, O105 1.64, O116 1.64", "O85": "H120 0.96, Si61 1.62", "O116": "H118 0.96, Si81 1.64", "H120": "O85 0.96"}, "bader_charges_e": {"Si81": 3.22, "O85": -1.48, "O116": -1.45, "H120": 0.69}, "gap_eV": {"r²SCAN+rVV10": 6.18, "HSE06-D3(BJ)": 7.16}, "band_edges_from_the_vacuum_eV": {"r²SCAN+rVV10": {"highest_filled": -7.68, "lowest_empty": -1.5}, "HSE06-D3(BJ)": {"highest_filled": -8.62, "lowest_empty": -1.46}}, "dipole_e_Å": 0.13}, {"state": "the leaving gas", "is": "a molecule of NH₃", "lengths_Å": {"N119–H117": 1.01}, "stiff_vibrations_per_cm": [1662, 1664, 3448, 3570, 3572], "bonded_neighbours_Å": {"H117": "N119 1.01", "N119": "H121 1.01, H117 1.01, H122 1.01"}, "bader_charges_e": {"H117": 0.4, "N119": -1.21}, "homo_lumo_gap_eV": {"r²SCAN+rVV10": 6.21, "HSE06-D3(BJ)": 6.75}}]}, "structures": {"about": "Positions in Å of the reacting groups and the atoms that hold them, with the vacuum along +z. The minima and saddles are r²SCAN+rVV10's. The slab is periodic in its plane, so two bonded atoms may be printed a cell apart.", "the path's start": "Si61 7.30 14.02 11.81; O78 3.93 13.35 12.33; Si81 4.72 13.24 13.81; O85 6.35 13.27 12.85; O105 3.27 13.19 14.76; O113 5.16 11.74 14.38; O116 5.33 14.61 14.58; H117 7.49 11.82 15.34; H118 4.74 14.83 15.31; N119 8.04 12.25 14.60; H120 7.34 12.64 13.87; H121 8.62 13.02 14.95; H122 8.65 11.56 14.16", "the saddle": "Si61 7.31 13.97 11.81; O78 3.80 13.36 12.43; Si81 4.47 13.17 13.92; O85 6.36 13.15 12.80; O105 3.10 13.13 14.91; O113 4.98 11.67 14.36; O116 5.25 14.48 14.60; H117 7.27 11.73 15.27; H118 4.72 14.77 15.35; N119 7.87 12.19 14.60; H120 7.19 12.61 13.77; H121 8.41 12.95 15.03; H122 8.53 11.53 14.19", "the path's end": "Si61 7.48 13.97 11.81; O78 3.68 13.32 12.51; Si81 3.97 13.02 14.09; O85 6.55 13.06 12.76; O105 2.57 12.96 14.94; O113 4.64 11.56 14.31; O116 4.88 14.23 14.74; H117 6.72 11.45 15.18; H118 4.43 14.62 15.49; N119 7.55 11.97 14.92; H120 7.01 12.65 13.60; H121 7.77 12.61 15.68; H122 8.33 11.32 14.83"}, "notes_on_the_results": {"doubts": ["The path's start lies 0.85 eV above the adsorbed complex. No path up to it was converged, so a higher saddle may lie there.", "At the path's start O116–H117 parted already. No saddle was located for that, and one may lie higher."]}, "run_times": ["search for the lowest product with the learned potential PET-MAD and D3(BJ), 3 runs (115 to 122 atoms): 572 to 1,193 s each on 16 vCPUs (AMD EPYC).", "relaxations with the learned potential PET-MAD and D3(BJ) (115 atoms): 495 s on 8 vCPUs (AMD EPYC).", "search for the step's paths with the learned potential PET-MAD and D3(BJ) (122 atoms): 9,174 s on 16 vCPUs (AMD EPYC).", "starts for a second search with the learned potential PET-MAD and D3(BJ) (122 atoms): 328 s on 8 vCPUs (AMD EPYC).", "searches for saddles and their ends with a learned potential, and not DFT (122 atoms): 110 s on one shared H100.", "single points on a second search's paths with the learned potential PET-MAD and D3(BJ) (122 atoms): 476 s on 4 vCPUs (AMD EPYC).", "first guesses at the step's saddles with the learned potential PET-MAD and D3(BJ) (118 atoms): 690 s on 16 vCPUs (AMD EPYC).", "relaxations with a learned potential, and not DFT (118 atoms): 39 s on one shared H100.", "checks of the proposed structures with the learned potential PET-MAD and D3(BJ) (118 atoms): 28 s on 8 vCPUs (AMD EPYC).", "search for adsorbed complexes with the learned potential PET-MAD and D3(BJ), 2 runs (122 atoms): 1,018 to 1,140 s each on 16 vCPUs (AMD EPYC).", "single points of a molecule or a capped cluster in HSE06-D3(BJ), ωB97M-V, r²SCAN+rVV10, in a triple-zeta basis, in PySCF, 8 runs (3 to 19 atoms): 10 to 153 s each on 8 vCPUs (AMD EPYC, Intel Xeon).", "CCSD(T) of a molecule or a capped cluster in a triple-zeta basis, with MP2 in a quadruple-zeta one, in PySCF, 4 runs (3 to 12 atoms): 6 to 153 s each on 8 vCPUs (AMD EPYC).", "CCSD(T) of a molecule or a capped cluster in a triple-zeta basis, with MP2 in a quadruple-zeta one, in PySCF, 4 runs (15 to 19 atoms): 194 to 992 s each on 16 vCPUs (AMD EPYC, Intel Xeon)."]}